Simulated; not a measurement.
{"formula": "Ge(SeO3)2", "space_group": "P2_1/c", "property": "effective masses", "method": {"name": "r²SCAN without spin–orbit coupling or phonons, as the bare bands' conductivity masses, averaged over each edge's carriers at 300 K", "program": "The DFT code and BoltzTraP2 26.3.1"}, "notes": ["A carrier's mass is the harmonic mean over directions.", "The distance to the next band is the least at one k-point, among the states within 0.1 eV of the edge.", "Coordinates of k are in the reciprocal axes of the conventional cell.", "The remaining notes are on the crystal's structure and ground state.", "The gap in r²SCAN is typically 20 to 30% too narrow, by our tests."], "caution": "Some of these results are doubtful; see the notes after them.", "values": {"electron_mass_mₑ": 0.99, "electron_masses_by_direction_mₑ": {"at 22° from c": 0.69, "at 22° from the normal to the bc plane": 0.93, "along b": 2.0}, "electron_density_of_states_mass_mₑ": 1.1, "effective_density_of_conduction_states_at_300_K_per_cm3": 2.8e+19, "conduction_bottom_at": "Γ", "distance_to_the_next_conduction_band_eV": 0.38, "hole_mass_mₑ": 6.0, "hole_masses_by_direction_mₑ": {"along b": 3.6, "at 9° from the normal to the ab plane": 6.6, "at 9° from a": 14}, "hole_density_of_states_mass_mₑ": 9.2, "effective_density_of_valence_states_at_300_K_per_cm3": 7e+20, "valence_top_at": "near k = (0, 0.25, 0)", "distance_to_the_next_valence_band_eV": 0.0}, "structure": {"cell": {"a": 5.067, "b": 6.88, "c": 8.831, "beta": 124.12}, "sites": [["Ge", "2a", 0, 0, 0], ["Se", "4e", 0.3103, 0.1727, 0.7964], ["O", "4e", 0.1951, 0.0891, 0.242], ["O", "4e", 0.2883, 0.7127, 0.5873], ["O", "4e", 0.284, 0.1605, 0.9829]], "relaxed_in": "r²SCAN", "starting_structure": "a calculated one from the Materials Project"}, "ground_state": {"method": "r²SCAN", "program": "dft", "energy_above_hull_meV_per_atom": 0, "magnetic_order": "none"}, "notes_on_the_results": {"on_the_method": {"known_error": "We have no test on bands as narrow as its holes', whose masses depend strongly on the functional, and whose real carriers often hop as small polarons, while in our tests the electrons' masses of 12 semiconductors were 8% off HSE06's."}}, "run_times": {"this_property": ["r²SCAN single point with band energies, 6 runs (18 atoms, 40 k-points): from 6 s (bands at 65 k-points) to 39 s (bands at 320 k-points) on 16 vCPUs (AMD EPYC), summing to 2.3 min.", "r²SCAN single point with band energies (18 atoms, 40 k-points, bands at 1 k-point): 10 s on 4 vCPUs (AMD EPYC).", "BoltzTraP2, band interpolation and Boltzmann transport (18 atoms, 8 bands, 628 irreducible k-points): 22 s on 4 vCPUs (Intel Xeon).", "Together these used 39 vCPU-minutes."]}}